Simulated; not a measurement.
{"formula": "Y2Ti4O11", "space_group": "C2/c", "property": "shifts of the vibrations at Γ with pressure", "method": {"name": "harmonic modes at Γ, from force constants by perturbation theory in r²SCAN, in cells with 2% less and more volume, with the shape and atoms relaxed", "program": "The DFT code, with our own scripts for the modes and their slopes", "known_error": "In our tests on 14 insulators without moments, half of 62 measured slopes, all under 10 cm⁻¹ per GPa, were met within 0.4, and nine in ten within 1.1."}, "notes": ["A Grüneisen parameter is −d ln ν/d ln V, and a slope is that times the frequency over the bulk modulus, both at zero pressure and 0 K.", "In our tests, two codes' Grüneisen parameters differed by up to 0.15 for lines above 170 cm⁻¹, and mostly by up to 0.4 for those from 90 to 150, and none under 90 was compared. For a line near 90 cm⁻¹ that pressure softens fast, they were −5.9 and −4.4.", "Polar modes are taken at their transverse frequencies.", "The cell's angles change too, so the axes' changes needn't add up to the volume's.", "The remaining notes are on the crystal's structure and ground state.", "In a wide-gap oxide of Ti, V, Nb, Ta, Mo or W, the gap in r²SCAN is typically 0 to 15% below the measured edge of absorption, by our tests."], "values": {"highest_mode_slope_cm-1_per_GPa": 5.1, "highest_mode_gruneisen_parameter": 0.84, "least_gruneisen_parameter_of_modes_from_50_cm-1": null, "modes": [{"frequency_cm-1": 80, "symmetry": "Ag", "allowed_in": "Raman", "gruneisen_parameter": 13.3, "slope_cm-1_per_GPa": 7.9, "kinetic_energy_and_motion": "Y 45%, O 28%, Ti 27%"}, {"frequency_cm-1": 93, "symmetry": "Bu", "allowed_in": "infrared", "gruneisen_parameter": 0.8, "slope_cm-1_per_GPa": 0.6, "kinetic_energy_and_motion": "Y 46%, O 28%, Ti 25%"}, {"frequency_cm-1": 98, "symmetry": "Bg", "allowed_in": "Raman", "gruneisen_parameter": 4.4, "slope_cm-1_per_GPa": 3.2, "kinetic_energy_and_motion": "Y 54%, Ti 27%, O 19%"}, {"frequency_cm-1": 99, "symmetry": "Au", "allowed_in": "infrared", "gruneisen_parameter": null, "slope_cm-1_per_GPa": null, "kinetic_energy_and_motion": "Y 74%"}, {"frequency_cm-1": 113, "symmetry": "Ag", "allowed_in": "Raman", "gruneisen_parameter": 2.7, "slope_cm-1_per_GPa": 2.2, "kinetic_energy_and_motion": "Y 42%, Ti 41%, O 18%"}, {"frequency_cm-1": 121, "symmetry": "Bg", "allowed_in": "Raman", "gruneisen_parameter": 3.6, "slope_cm-1_per_GPa": 3.2, "kinetic_energy_and_motion": "Y 74%"}, {"frequency_cm-1": 131, "symmetry": "Au", "allowed_in": "infrared", "gruneisen_parameter": null, "slope_cm-1_per_GPa": null, "kinetic_energy_and_motion": "O 48%, Ti 44%"}, {"frequency_cm-1": 137, "symmetry": "Bu", "allowed_in": "infrared", "gruneisen_parameter": 5.9, "slope_cm-1_per_GPa": 6.0, "kinetic_energy_and_motion": "Y 51%, O 44%"}, {"frequency_cm-1": 141, "symmetry": "Ag", "allowed_in": "Raman", "gruneisen_parameter": 2.4, "slope_cm-1_per_GPa": 2.5, "kinetic_energy_and_motion": "Y 63%, Ti 30%"}, {"frequency_cm-1": 144, "symmetry": "Bu", "allowed_in": "infrared", "gruneisen_parameter": 5.3, "slope_cm-1_per_GPa": 5.6, "kinetic_energy_and_motion": "Y 49%, Ti 37%"}, {"frequency_cm-1": 146, "symmetry": "Bg", "allowed_in": "Raman", "gruneisen_parameter": 3.3, "slope_cm-1_per_GPa": 3.6, "kinetic_energy_and_motion": "Ti 66%, O 28%"}, {"frequency_cm-1": 155, "symmetry": "Ag", "allowed_in": "Raman", "gruneisen_parameter": 2.1, "slope_cm-1_per_GPa": 2.4, "kinetic_energy_and_motion": "Y 56%, Ti 37%"}, {"frequency_cm-1": 160, "symmetry": "Bg", "allowed_in": "Raman", "gruneisen_parameter": 2.7, "slope_cm-1_per_GPa": 3.2, "kinetic_energy_and_motion": "Y 74%"}, {"frequency_cm-1": 169, "symmetry": "Au", "allowed_in": "infrared", "gruneisen_parameter": 3.5, "slope_cm-1_per_GPa": 4.4, "kinetic_energy_and_motion": "Y 60%, O 32%"}, {"frequency_cm-1": 170, "symmetry": "Bu", "allowed_in": "infrared", "gruneisen_parameter": null, "slope_cm-1_per_GPa": null, "kinetic_energy_and_motion": "O 74%, Ti 19%"}, {"frequency_cm-1": 171, "symmetry": "Au", "allowed_in": "infrared", "gruneisen_parameter": 2.56, "slope_cm-1_per_GPa": 3.2, "kinetic_energy_and_motion": "Y 48%, Ti 39%"}, {"frequency_cm-1": 175, "symmetry": "Bg", "allowed_in": "Raman", "gruneisen_parameter": 3.78, "slope_cm-1_per_GPa": 4.9, "kinetic_energy_and_motion": "O 46%, Y 34%, Ti 20%"}, {"frequency_cm-1": 183, "symmetry": "Ag", "allowed_in": "Raman", "gruneisen_parameter": 1.63, "slope_cm-1_per_GPa": 2.2, "kinetic_energy_and_motion": "Ti 57%, Y 25%, O 19%"}, {"frequency_cm-1": 188, "symmetry": "Bg", "allowed_in": "Raman", "gruneisen_parameter": 2.21, "slope_cm-1_per_GPa": 3.1, "kinetic_energy_and_motion": "Ti 48%, O 45%"}, {"frequency_cm-1": 190, "symmetry": "Ag", "allowed_in": "Raman", "gruneisen_parameter": null, "slope_cm-1_per_GPa": null, "kinetic_energy_and_motion": "O 91%"}, {"frequency_cm-1": 193, "symmetry": "Bg", "allowed_in": "Raman", "gruneisen_parameter": 0.56, "slope_cm-1_per_GPa": 0.8, "kinetic_energy_and_motion": "O 58%, Ti 33%"}, {"frequency_cm-1": 196, "symmetry": "Au", "allowed_in": "infrared", "gruneisen_parameter": 0.51, "slope_cm-1_per_GPa": 0.7, "kinetic_energy_and_motion": "O 50%, Ti 28%, Y 22%"}, {"frequency_cm-1": 199, "symmetry": "Bu", "allowed_in": "infrared", "gruneisen_parameter": 0.81, "slope_cm-1_per_GPa": 1.2, "kinetic_energy_and_motion": "Ti 46%, O 38%, Y 16%"}, {"frequency_cm-1": 204, "symmetry": "Au", "allowed_in": "infrared", "gruneisen_parameter": 0.76, "slope_cm-1_per_GPa": 1.1, "kinetic_energy_and_motion": "O 68%, Ti 18%"}, {"frequency_cm-1": 211, "symmetry": "Ag", "allowed_in": "Raman", "gruneisen_parameter": -0.04, "slope_cm-1_per_GPa": -0.1, "kinetic_energy_and_motion": "O 80%"}, {"frequency_cm-1": 217, "symmetry": "Bu", "allowed_in": "infrared", "gruneisen_parameter": 0.49, "slope_cm-1_per_GPa": 0.8, "kinetic_energy_and_motion": "Ti 53%, O 44%"}, {"frequency_cm-1": 222, "symmetry": "Au", "allowed_in": "infrared", "gruneisen_parameter": null, "slope_cm-1_per_GPa": null, "kinetic_energy_and_motion": "O 61%, Ti 31%"}, {"frequency_cm-1": 225, "symmetry": "Bg", "allowed_in": "Raman", "gruneisen_parameter": 0.15, "slope_cm-1_per_GPa": 0.2, "kinetic_energy_and_motion": "O 68%, Ti 32%"}, {"frequency_cm-1": 241, "symmetry": "Ag", "allowed_in": "Raman", "gruneisen_parameter": 1.76, "slope_cm-1_per_GPa": 3.1, "kinetic_energy_and_motion": "O 47%, Ti 33%, Y 20%"}, {"frequency_cm-1": 242, "symmetry": "Au", "allowed_in": "infrared", "gruneisen_parameter": 1.34, "slope_cm-1_per_GPa": 2.4, "kinetic_energy_and_motion": "O 58%, Ti 39%"}, {"frequency_cm-1": 246, "symmetry": "Au", "allowed_in": "infrared", "gruneisen_parameter": 2.14, "slope_cm-1_per_GPa": 3.9, "kinetic_energy_and_motion": "O 60%, Ti 34%"}, {"frequency_cm-1": 249, "symmetry": "Ag", "allowed_in": "Raman", "gruneisen_parameter": 1.46, "slope_cm-1_per_GPa": 2.7, "kinetic_energy_and_motion": "O 60%, Ti 24%, Y 16%"}, {"frequency_cm-1": 249, "symmetry": "Bu", "allowed_in": "infrared", "gruneisen_parameter": 2.17, "slope_cm-1_per_GPa": 4.0, "kinetic_energy_and_motion": "Ti 41%, O 36%, Y 23%"}, {"frequency_cm-1": 250, "symmetry": "Bg", "allowed_in": "Raman", "gruneisen_parameter": 1.74, "slope_cm-1_per_GPa": 3.2, "kinetic_energy_and_motion": "O 50%, Ti 42%"}, {"frequency_cm-1": 270, "symmetry": "Bu", "allowed_in": "infrared", "gruneisen_parameter": 1.46, "slope_cm-1_per_GPa": 2.9, "kinetic_energy_and_motion": "O 57%, Ti 25%, Y 18%"}, {"frequency_cm-1": 287, "symmetry": "Ag", "allowed_in": "Raman", "gruneisen_parameter": 1.19, "slope_cm-1_per_GPa": 2.5, "kinetic_energy_and_motion": "O 89%"}, {"frequency_cm-1": 288, "symmetry": "Bg", "allowed_in": "Raman", "gruneisen_parameter": 0.41, "slope_cm-1_per_GPa": 0.9, "kinetic_energy_and_motion": "O 58%, Ti 31%"}, {"frequency_cm-1": 303, "symmetry": "Bu", "allowed_in": "infrared", "gruneisen_parameter": 0.95, "slope_cm-1_per_GPa": 2.1, "kinetic_energy_and_motion": "O 53%, Ti 39%"}, {"frequency_cm-1": 309, "symmetry": "Au", "allowed_in": "infrared", "gruneisen_parameter": 0.85, "slope_cm-1_per_GPa": 1.9, "kinetic_energy_and_motion": "O 57%, Ti 38%"}, {"frequency_cm-1": 310, "symmetry": "Bu", "allowed_in": "infrared", "gruneisen_parameter": 1.06, "slope_cm-1_per_GPa": 2.4, "kinetic_energy_and_motion": "O 82%"}, {"frequency_cm-1": 312, "symmetry": "Bg", "allowed_in": "Raman", "gruneisen_parameter": 0.55, "slope_cm-1_per_GPa": 1.3, "kinetic_energy_and_motion": "O 62%, Ti 34%"}, {"frequency_cm-1": 315, "symmetry": "Ag", "allowed_in": "Raman", "gruneisen_parameter": 2.42, "slope_cm-1_per_GPa": 5.6, "kinetic_energy_and_motion": "O 66%, Ti 30%; stretches Ti–O"}, {"frequency_cm-1": 327, "symmetry": "Bg", "allowed_in": "Raman", "gruneisen_parameter": 0.86, "slope_cm-1_per_GPa": 2.1, "kinetic_energy_and_motion": "O 80%, Ti 17%"}, {"frequency_cm-1": 329, "symmetry": "Bu", "allowed_in": "infrared", "gruneisen_parameter": 1.95, "slope_cm-1_per_GPa": 4.7, "kinetic_energy_and_motion": "O 84%"}, {"frequency_cm-1": 333, "symmetry": "Au", "allowed_in": "infrared", "gruneisen_parameter": 1.42, "slope_cm-1_per_GPa": 3.5, "kinetic_energy_and_motion": "O 90%"}, {"frequency_cm-1": 341, "symmetry": "Au", "allowed_in": "infrared", "gruneisen_parameter": 0.98, "slope_cm-1_per_GPa": 2.5, "kinetic_energy_and_motion": "O 52%, Ti 40%"}, {"frequency_cm-1": 342, "symmetry": "Bu", "allowed_in": "infrared", "gruneisen_parameter": null, "slope_cm-1_per_GPa": null, "kinetic_energy_and_motion": "O 82%, Ti 16%"}, {"frequency_cm-1": 344, "symmetry": "Ag", "allowed_in": "Raman", "gruneisen_parameter": 0.63, "slope_cm-1_per_GPa": 1.6, "kinetic_energy_and_motion": "O 71%, Ti 25%"}, {"frequency_cm-1": 350, "symmetry": "Bg", "allowed_in": "Raman", "gruneisen_parameter": 1.76, "slope_cm-1_per_GPa": 4.5, "kinetic_energy_and_motion": "O 79%, Ti 18%"}, {"frequency_cm-1": 356, "symmetry": "Bu", "allowed_in": "infrared", "gruneisen_parameter": 1.25, "slope_cm-1_per_GPa": 3.3, "kinetic_energy_and_motion": "O 84%, Ti 16%; stretches Ti–O"}, {"frequency_cm-1": 366, "symmetry": "Au", "allowed_in": "infrared", "gruneisen_parameter": 1.01, "slope_cm-1_per_GPa": 2.7, "kinetic_energy_and_motion": "O 78%, Ti 21%"}, {"frequency_cm-1": 369, "symmetry": "Bg", "allowed_in": "Raman", "gruneisen_parameter": 0.73, "slope_cm-1_per_GPa": 2.0, "kinetic_energy_and_motion": "O 79%, Ti 19%"}, {"frequency_cm-1": 369, "symmetry": "Ag", "allowed_in": "Raman", "gruneisen_parameter": 0.96, "slope_cm-1_per_GPa": 2.6, "kinetic_energy_and_motion": "O 61%, Ti 38%"}, {"frequency_cm-1": 383, "symmetry": "Bu", "allowed_in": "infrared", "gruneisen_parameter": 0.9, "slope_cm-1_per_GPa": 2.5, "kinetic_energy_and_motion": "O 60%, Ti 39%"}, {"frequency_cm-1": 390, "symmetry": "Ag", "allowed_in": "Raman", "gruneisen_parameter": 0.76, "slope_cm-1_per_GPa": 2.2, "kinetic_energy_and_motion": "O 70%, Ti 30%"}, {"frequency_cm-1": 390, "symmetry": "Bg", "allowed_in": "Raman", "gruneisen_parameter": 1.2, "slope_cm-1_per_GPa": 3.5, "kinetic_energy_and_motion": "O 59%, Ti 41%; stretches Ti–O"}, {"frequency_cm-1": 394, "symmetry": "Au", "allowed_in": "infrared", "gruneisen_parameter": null, "slope_cm-1_per_GPa": null, "kinetic_energy_and_motion": "O 71%, Ti 29%"}, {"frequency_cm-1": 413, "symmetry": "Bu", "allowed_in": "infrared", "gruneisen_parameter": 0.98, "slope_cm-1_per_GPa": 3.0, "kinetic_energy_and_motion": "O 82%, Ti 16%; stretches Ti–O"}, {"frequency_cm-1": 420, "symmetry": "Ag", "allowed_in": "Raman", "gruneisen_parameter": 1.08, "slope_cm-1_per_GPa": 3.4, "kinetic_energy_and_motion": "Ti 50%, O 49%; stretches Ti–O"}, {"frequency_cm-1": 426, "symmetry": "Bg", "allowed_in": "Raman", "gruneisen_parameter": 1.05, "slope_cm-1_per_GPa": 3.3, "kinetic_energy_and_motion": "O 67%, Ti 31%"}, {"frequency_cm-1": 430, "symmetry": "Au", "allowed_in": "infrared", "gruneisen_parameter": null, "slope_cm-1_per_GPa": null, "kinetic_energy_and_motion": "O 93%; stretches Ti–O"}, {"frequency_cm-1": 451, "symmetry": "Au", "allowed_in": "infrared", "gruneisen_parameter": 0.81, "slope_cm-1_per_GPa": 2.7, "kinetic_energy_and_motion": "O 87%; stretches Ti–O"}, {"frequency_cm-1": 451, "symmetry": "Bg", "allowed_in": "Raman", "gruneisen_parameter": 1.23, "slope_cm-1_per_GPa": 4.1, "kinetic_energy_and_motion": "O 92%"}, {"frequency_cm-1": 455, "symmetry": "Ag", "allowed_in": "Raman", "gruneisen_parameter": 0.66, "slope_cm-1_per_GPa": 2.2, "kinetic_energy_and_motion": "O 85%; stretches Ti–O"}, {"frequency_cm-1": 456, "symmetry": "Ag", "allowed_in": "Raman", "gruneisen_parameter": 0.84, "slope_cm-1_per_GPa": 2.8, "kinetic_energy_and_motion": "O 92%; stretches Ti–O"}, {"frequency_cm-1": 458, "symmetry": "Bu", "allowed_in": "infrared", "gruneisen_parameter": null, "slope_cm-1_per_GPa": null, "kinetic_energy_and_motion": "O 66%, Ti 33%; stretches Ti–O"}, {"frequency_cm-1": 467, "symmetry": "Bu", "allowed_in": "infrared", "gruneisen_parameter": 1.25, "slope_cm-1_per_GPa": 4.3, "kinetic_energy_and_motion": "O 89%"}, {"frequency_cm-1": 472, "symmetry": "Au", "allowed_in": "infrared", "gruneisen_parameter": 0.62, "slope_cm-1_per_GPa": 2.2, "kinetic_energy_and_motion": "O 52%, Ti 45%"}, {"frequency_cm-1": 474, "symmetry": "Bg", "allowed_in": "Raman", "gruneisen_parameter": 0.71, "slope_cm-1_per_GPa": 2.5, "kinetic_energy_and_motion": "O 89%"}, {"frequency_cm-1": 475, "symmetry": "Ag", "allowed_in": "Raman", "gruneisen_parameter": 0.69, "slope_cm-1_per_GPa": 2.4, "kinetic_energy_and_motion": "O 68%, Ti 30%"}, {"frequency_cm-1": 489, "symmetry": "Ag", "allowed_in": "Raman", "gruneisen_parameter": 0.99, "slope_cm-1_per_GPa": 3.6, "kinetic_energy_and_motion": "O 76%, Ti 24%; stretches Ti–O"}, {"frequency_cm-1": 491, "symmetry": "Bg", "allowed_in": "Raman", "gruneisen_parameter": 1.16, "slope_cm-1_per_GPa": 4.2, "kinetic_energy_and_motion": "O 95%; stretches Ti–O"}, {"frequency_cm-1": 506, "symmetry": "Au", "allowed_in": "infrared", "gruneisen_parameter": 1.03, "slope_cm-1_per_GPa": 3.9, "kinetic_energy_and_motion": "O 90%; stretches Ti–O"}, {"frequency_cm-1": 511, "symmetry": "Ag", "allowed_in": "Raman", "gruneisen_parameter": 0.76, "slope_cm-1_per_GPa": 2.9, "kinetic_energy_and_motion": "O 93%; stretches Ti–O"}, {"frequency_cm-1": 516, "symmetry": "Au", "allowed_in": "infrared", "gruneisen_parameter": 0.95, "slope_cm-1_per_GPa": 3.6, "kinetic_energy_and_motion": "O 88%; stretches Ti–O"}, {"frequency_cm-1": 517, "symmetry": "Bu", "allowed_in": "infrared", "gruneisen_parameter": 1.21, "slope_cm-1_per_GPa": 4.7, "kinetic_energy_and_motion": "O 91%; stretches Ti–O"}, {"frequency_cm-1": 528, "symmetry": "Bu", "allowed_in": "infrared", "gruneisen_parameter": 1.13, "slope_cm-1_per_GPa": 4.4, "kinetic_energy_and_motion": "O 91%; stretches Ti–O"}, {"frequency_cm-1": 530, "symmetry": "Bg", "allowed_in": "Raman", "gruneisen_parameter": 0.96, "slope_cm-1_per_GPa": 3.8, "kinetic_energy_and_motion": "O 89%; stretches Ti–O"}, {"frequency_cm-1": 577, "symmetry": "Bu", "allowed_in": "infrared", "gruneisen_parameter": 0.79, "slope_cm-1_per_GPa": 3.4, "kinetic_energy_and_motion": "O 79%, Ti 21%; stretches Ti–O"}, {"frequency_cm-1": 588, "symmetry": "Au", "allowed_in": "infrared", "gruneisen_parameter": 0.97, "slope_cm-1_per_GPa": 4.2, "kinetic_energy_and_motion": "O 69%, Ti 30%; stretches Ti–O"}, {"frequency_cm-1": 588, "symmetry": "Bg", "allowed_in": "Raman", "gruneisen_parameter": 0.68, "slope_cm-1_per_GPa": 3.0, "kinetic_energy_and_motion": "O 78%, Ti 21%; stretches Ti–O"}, {"frequency_cm-1": 590, "symmetry": "Ag", "allowed_in": "Raman", "gruneisen_parameter": 1.02, "slope_cm-1_per_GPa": 4.5, "kinetic_energy_and_motion": "O 83%, Ti 16%; stretches Ti–O"}, {"frequency_cm-1": 607, "symmetry": "Bg", "allowed_in": "Raman", "gruneisen_parameter": 1.21, "slope_cm-1_per_GPa": 5.4, "kinetic_energy_and_motion": "O 90%; stretches Ti–O"}, {"frequency_cm-1": 622, "symmetry": "Au", "allowed_in": "infrared", "gruneisen_parameter": 0.9, "slope_cm-1_per_GPa": 4.2, "kinetic_energy_and_motion": "O 93%; stretches Ti–O"}, {"frequency_cm-1": 623, "symmetry": "Bu", "allowed_in": "infrared", "gruneisen_parameter": null, "slope_cm-1_per_GPa": null, "kinetic_energy_and_motion": "O 92%; stretches Ti–O"}, {"frequency_cm-1": 626, "symmetry": "Ag", "allowed_in": "Raman", "gruneisen_parameter": 1.08, "slope_cm-1_per_GPa": 5.0, "kinetic_energy_and_motion": "O 81%, Ti 19%; stretches Ti–O"}, {"frequency_cm-1": 649, "symmetry": "Bg", "allowed_in": "Raman", "gruneisen_parameter": 1.04, "slope_cm-1_per_GPa": 5.0, "kinetic_energy_and_motion": "O 81%, Ti 18%; stretches Ti–O"}, {"frequency_cm-1": 670, "symmetry": "Bu", "allowed_in": "infrared", "gruneisen_parameter": 1.01, "slope_cm-1_per_GPa": 5.0, "kinetic_energy_and_motion": "O 86%; stretches Ti–O"}, {"frequency_cm-1": 689, "symmetry": "Ag", "allowed_in": "Raman", "gruneisen_parameter": 1.02, "slope_cm-1_per_GPa": 5.2, "kinetic_energy_and_motion": "O 87%; stretches Ti–O"}, {"frequency_cm-1": 704, "symmetry": "Bg", "allowed_in": "Raman", "gruneisen_parameter": 0.79, "slope_cm-1_per_GPa": 4.1, "kinetic_energy_and_motion": "O 95%; stretches Ti–O"}, {"frequency_cm-1": 725, "symmetry": "Au", "allowed_in": "infrared", "gruneisen_parameter": 0.63, "slope_cm-1_per_GPa": 3.4, "kinetic_energy_and_motion": "O 80%, Ti 18%; stretches Ti–O"}, {"frequency_cm-1": 733, "symmetry": "Bu", "allowed_in": "infrared", "gruneisen_parameter": 0.96, "slope_cm-1_per_GPa": 5.2, "kinetic_energy_and_motion": "O 92%; stretches Ti–O"}, {"frequency_cm-1": 741, "symmetry": "Ag", "allowed_in": "Raman", "gruneisen_parameter": 0.78, "slope_cm-1_per_GPa": 4.3, "kinetic_energy_and_motion": "O 93%; stretches Ti–O"}, {"frequency_cm-1": 746, "symmetry": "Au", "allowed_in": "infrared", "gruneisen_parameter": 0.68, "slope_cm-1_per_GPa": 3.8, "kinetic_energy_and_motion": "O 87%; stretches Ti–O"}, {"frequency_cm-1": 757, "symmetry": "Bg", "allowed_in": "Raman", "gruneisen_parameter": 0.95, "slope_cm-1_per_GPa": 5.3, "kinetic_energy_and_motion": "O 84%, Ti 15%; stretches Ti–O"}, {"frequency_cm-1": 785, "symmetry": "Bu", "allowed_in": "infrared", "gruneisen_parameter": 1.0, "slope_cm-1_per_GPa": 5.8, "kinetic_energy_and_motion": "O 87%; stretches Ti–O"}, {"frequency_cm-1": 789, "symmetry": "Bg", "allowed_in": "Raman", "gruneisen_parameter": 1.03, "slope_cm-1_per_GPa": 6.0, "kinetic_energy_and_motion": "O 83%, Ti 17%; stretches Ti–O"}, {"frequency_cm-1": 823, "symmetry": "Ag", "allowed_in": "Raman", "gruneisen_parameter": 0.84, "slope_cm-1_per_GPa": 5.1, "kinetic_energy_and_motion": "O 78%, Ti 22%; stretches Ti–O"}, {"frequency_cm-1": 827, "symmetry": "Au", "allowed_in": "infrared", "gruneisen_parameter": 0.84, "slope_cm-1_per_GPa": 5.1, "kinetic_energy_and_motion": "O 78%, Ti 22%; stretches Ti–O"}], "bulk_modulus_GPa": 135, "percent_change_of_axes_for_1_percent_of_volume": {"a": 0.66, "b": 0.09, "c": 0.36}}, "structure": {"cell": {"a": 13.288, "b": 5.041, "c": 12.508, "beta": 109}, "sites": [["Y", "8f", 0.197, 0.0093, 0.095], ["Ti", "8f", 0.0308, 0.4486, 0.9027], ["Ti", "8f", 0.1134, 0.0583, 0.3104], ["O", "4e", 0, 0.3473, 0.25], ["O", "8f", 0.0467, 0.1384, 0.6664], ["O", "8f", 0.0698, 0.3452, 0.0568], ["O", "8f", 0.1398, 0.2682, 0.4442], ["O", "8f", 0.1621, 0.2381, 0.9018], ["O", "8f", 0.2223, 0.1817, 0.2762]], "relaxed_in": "r²SCAN", "starting_structure": "a guess, made by putting other elements into another crystal's structure, and relaxing or resizing it with learned potentials"}, "ground_state": {"method": "r²SCAN", "program": "dft", "energy_above_hull_meV_per_atom": 3, "magnetic_order": "none"}, "notes_on_the_results": {"notes": ["The lines at 99, 131, 170, 190, 222, 342, 394, 430, 458 and 623 cm⁻¹ move too unevenly on the two sides to have a single slope. Squeezing and stretching give Grüneisen parameters of 4.10 and 2.01 at 99 cm⁻¹; 2.82 and 1.10 at 131 cm⁻¹; 4.72 and 2.80 at 170 cm⁻¹; −0.30 and −1.17 at 190 cm⁻¹; 1.90 and 0.91 at 222 cm⁻¹; 0.43 and −0.07 at 342 cm⁻¹; 1.02 and 0.60 at 394 cm⁻¹; 1.03 and 0.57 at 430 cm⁻¹; 0.97 and 0.55 at 458 cm⁻¹; 0.66 and 0.37 at 623 cm⁻¹. Any other figure for such a line is the mean of the two sides', and counts as no value.", "A separate calculation of its harmonic spectrum, by frozen waves, found no imaginary mode at its own wavevectors."]}, "run_times": {"this_property": ["r²SCAN relaxation in a fixed cell, 9 runs (34 atoms, 120 k-points): from 51 s (5 steps) to 92 s (6 steps) on 16 vCPUs (AMD EPYC), summing to 9.7 min.", "r²SCAN DFPT Γ-point phonons with their ground state, 3 runs (34 atoms, 30 k-points): 1.7 to 3.1 min each on 16 vCPUs (Intel Xeon), summing to 7.5 min.", "Together these used 4.6 vCPU-hours."]}}